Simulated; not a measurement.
{"formula": "Bi2O2(SO3)", "space_group": "P1", "property": "Bader charges", "method": {"name": "r²SCAN, with Bader's analysis of the density", "program": "our DFT code", "known_error": "In our tests on over 100 crystals, our DFT code's and VASP's mean charges of an element differed by 0.01 e in the median, and by about 0.3 e at most, in perchlorates, where our DFT code's match a calculation with all the electrons."}, "notes": ["Sites are numbered by element in the order of the structure's list, and are given only where an element's atoms differ by 0.05 e or more.", "A Bader charge is not an oxidation state: in a salt it's usually smaller, and in an alloy it also counts how the atoms share the space.", "Our own script averages the atoms' charges, and gives any maximum of the density on a bond between two like atoms of a non-metal or metalloid to those atoms.", "The values leave out spin–orbit coupling.", "The remaining notes are on the crystal's structure and ground state.", "With spin–orbit coupling a gap in r²SCAN is usually too narrow, so it needn't be nearer the real one than the gap without."], "structure": {"cell": {"a": 4.154, "b": 4.244, "c": 6.966, "alpha": 105.49, "beta": 99.94, "gamma": 91.96}, "sites": [["Bi", "1a", 0, 0, 0], ["Bi", "1a", 0.4468, 0.3031, 0.6461], ["S", "1a", 0.7728, 0.5713, 0.3531], ["O", "1a", 0.1379, 0.5208, 0.3791], ["O", "1a", 0.5254, 0.8237, 0.8094], ["O", "1a", 0.644, 0.3762, 0.128], ["O", "1a", 0.7464, 0.9236, 0.355], ["O", "1a", 1.0029, 0.3303, 0.8113]], "relaxed_in": "r²SCAN", "starting_structure": "a calculated one from the Alexandria database"}, "values": {"mean_charges_e": {"Bi": 1.98, "S": 2.66, "O": -1.32}, "charges_of_unlike_sites_e": {"O1": -1.39, "O2": -1.24, "O3": -1.35, "O4": -1.4, "O5": -1.24}, "mean_basin_volumes_Å3": {"Bi": 19.1, "S": 9.0, "O": 13.8}}, "ground_state": {"method": "r²SCAN", "program": "our DFT code", "energy_above_hull_meV_per_atom": 102, "magnetic_order": "none"}, "notes_on_the_results": {"notes": ["The remaining notes are on the crystal's structure and ground state.", "Without spin–orbit coupling, a wide gap in r²SCAN of an oxide of Bi is typically within about 10% of the measured edge of absorption."]}, "run_times": {"this_property": ["Our DFT code, r²SCAN single point with Bader charges (8 atoms, 378 k-points): 12 s on 16 vCPUs (AMD EPYC)."]}}